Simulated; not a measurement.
{"formula": "RuZn2", "space_group": "I4_1/amd", "property": "magnetic ground state among collinear orders", "method": {"name": "r²SCAN", "program": "dft", "known_error": "On metals with no moment on V to Ni or in an f shell in our tests, it told rightly whether a magnet has a net moment or is an antiferromagnet in 4 of 7, gave moments to 7 of 18 that have no magnetic order, and made weak magnets' moments several times too large. Its competing phases and elements may have used any of our builds. Put on one zero, their energies agreed within 0.13 meV per atom in nine of ten, but about one magnetic run in fifty ended in another state."}, "notes": ["The moments are spins alone, and a site's is that within a sphere whose radius is about 0.4 of its atom's shortest bond.", "r²SCAN can give a metal moments that are too large, or that the real one lacks, and can choose the wrong order."], "caution": "Some of these results are doubtful; see the notes after them.", "structure": {"origin_choice": 2, "cell": {"a": 3.734, "c": 23.539}, "sites": [["Ru", "8e", 0, 0.25, 0.2984], ["Zn", "8e", 0, 0.25, 0.1249], ["Zn", "8e", 0, 0.25, 0.7871]], "relaxed_in": "r²SCAN", "starting_structure": "a calculated one from the Alexandria database"}, "values": {"magnetic_order": "ferromagnetic", "kind_of_order_is_decided_in_this_method": true, "net_moment_μB_per_formula_unit": 0.95, "magnetisation_T": 0.27, "site_moments_μB": {"Ru": 0.92}, "spin_polarisation_at_fermi_level_percent": -11, "list_of_orders": [{"order": "parallel spins", "energy_meV_per_magnetic_atom": 0}, {"order": "spins opposed in none of the Ru–Ru pairs at 2.95 Å and all at 3.60 Å", "energy_meV_per_magnetic_atom": 19.4}, {"order": "spins opposed in 1/4 of the Ru–Ru pairs at 2.95 Å and none at 3.60 Å", "energy_meV_per_magnetic_atom": 38}, {"order": "spins opposed in 1/4 of the Ru–Ru pairs at 2.95 Å and all at 3.60 Å (0.6 μB on Ru)", "energy_meV_per_magnetic_atom": 53}, {"order": "spins opposed in all of the Ru–Ru pairs at 2.95 Å and none at 3.60 Å (0.7 μB on Ru)", "energy_meV_per_magnetic_atom": 53}]}, "ground_state": {"method": "r²SCAN", "program": "dft", "energy_above_hull_meV_per_atom": 62}, "notes_on_the_results": {"notes": ["By their coarse meshes of k-points, the list's energies can be several meV off.", "The polarisation is averaged over about 0.1 eV, and is negative since it favours the minority spin.", "This is the lowest state found from 11 collinear starts. The list's distances and energies, per Ru, are from rougher runs with fewer k-points, on the structure relaxed from parallel spins. With the two compared states relaxed and with the full k-points, the best other state lies 15.6 meV per Ru higher. The list leaves out further states, from +61 up.", "The ground state leaves out spin–orbit coupling, which is strong on Ru, and can change or remove the moments, and with them the order and any gap."]}}